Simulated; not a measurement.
{"formula": "CeHf3O8", "space_group": "P-1", "property": "point defect", "of": {"defect": "Ce vacancy"}, "method": {"name": "r²SCAN supercell at one k-point, searched from several starting structures in PBEsol, corrected for its size, and set against HSE06's band edges", "program": "VASP 6.6.1, with our DFT code for the band edges and the permittivity, our DFT code for the search for higher spins, and pydefect 0.10.1 for the correction", "known_error": "This sort of defect wasn't checked systematically, but donors' levels deeper than 0.1 eV were 0.4 eV from measured ones on average, and anion vacancies' 0.6 eV; formation energies were 0.5 eV off for Schottky and Frenkel pairs, nearly all in halides, and a like calculation of neutral oxygen vacancies was 0.8 eV off."}, "notes": ["Charges from +4 to −4 were calculated, in a supercell of 96 atoms whose images lie 10.9 Å apart. There, at one mean-value k-point, away from Γ, VASP relaxed 94 defect structures with PBEsol, and then, with r²SCAN, the best at each charge that the defect held. A relaxation stops, often at its first step in the second functional, once it is predicted to gain under 4 meV more in the first or 8 meV in the second, and that gain is counted. One that runs out of steps may have up to 50 meV left. The size correction (after Kumagai and Oba) uses a static permittivity of 20 to 31 by axis.", "The remaining notes are on the crystal's structure and ground state.", "The gap in r²SCAN is typically 20 to 30% too narrow, by our tests."], "caution": "Some of these results are doubtful; see the notes after them.", "structure": {"cell": {"a": 5.239, "b": 5.429, "c": 10.404, "alpha": 89.47, "beta": 88.98, "gamma": 82.34}, "sites": [["Ce", "2i", 0.2369, 0.2131, 0.2633], ["Hf", "2i", 0.2225, 0.7101, 0.4822], ["Hf", "2i", 0.2289, 0.2222, 0.7698], ["Hf", "2i", 0.2333, 0.7095, 0.9865], ["O", "2i", 0.0119, 0.4838, 0.1216], ["O", "2i", 0.0455, 0.9601, 0.1212], ["O", "2i", 0.0505, 0.465, 0.6238], ["O", "2i", 0.065, 0.9808, 0.6203], ["O", "2i", 0.4281, 0.9067, 0.8629], ["O", "2i", 0.4434, 0.8539, 0.3464], ["O", "2i", 0.4483, 0.3687, 0.4094], ["O", "2i", 0.4683, 0.3985, 0.8906]], "relaxed_in": "r²SCAN", "starting_structure": "an ordered model of a disordered alloy, made by putting other elements into a structure from the Materials Project or the Crystallography Open Database and relaxing it with the learned potential PET-OMat"}, "values": {"host_band_gap_eV": 3.92, "stable_charges": null, "transition_levels": [{"charges": "+4/+3", "above_valence_band_eV": 0.8, "below_conduction_band_eV": 3.12}, {"charges": "+3/+2", "above_valence_band_eV": null, "below_conduction_band_eV": null}, {"charges": "+2/+1", "above_valence_band_eV": null, "below_conduction_band_eV": null}, {"charges": "+1/0", "above_valence_band_eV": 1.15, "below_conduction_band_eV": 2.77}, {"charges": "0/-1", "above_valence_band_eV": 1.48, "below_conduction_band_eV": 2.44}, {"charges": "-1/-4", "above_valence_band_eV": 1.97, "below_conduction_band_eV": 1.95}], "formation_energy_with_fermi_level_at_valence_band_top_eV": {"+4": 1.8, "+3": 2.6, "+2": null, "+1": 4.59, "0": 5.73, "-1": 7.21, "-2": 9.23, "-3": 11.3, "-4": 13.13}, "formation_energy_with_fermi_level_in_mid_gap_eV": 5.25, "growth_for_these_energies": {"favours_the_defect": "most", "chemical_potentials_from_elements_at_0_K_eV": {"Ce": -8.95}, "in_equilibrium_with": ["the phases into which the crystal would decompose, in its place", "O₂ gas at 1000 K and 1 bar", "solid CeO₂ from the Materials Project"]}, "opposite_growth": {"chemical_potentials_from_elements_at_0_K_eV": {"Ce": -4.89}, "in_equilibrium_with": ["the phases into which the crystal would decompose, in its place", "solid CeO₂ from the Materials Project", "solid HfO₂ from the Materials Project", "solid Ce₂Hf₂O₇ (structure by analogy)"], "adds_to_formation_energy_eV": 4.06}, "unpaired_electrons": {"+4": 2, "+3": 1, "+2": 0, "+1": 1, "0": 0, "-1": 1, "-4": 0}, "capture_of_a_carrier": {"charge_before": -2, "captures": "hole", "zero_phonon_line_eV": 2.02, "relaxation_energy_eV": null, "mean_phonon_energy_meV": null, "huang_rhys_factor": null, "classical_barrier_to_nonradiative_capture_eV": null, "emission_peak_if_radiative_eV": null, "emission_width_at_300_K_eV": null}}, "ground_state": {"method": "r²SCAN", "program": "our DFT code", "energy_above_hull_meV_per_atom": 62, "magnetic_order": "none"}, "notes_on_the_results": {"notes": ["Aligned by the mean electrostatic potential, HSE06's valence-band top lies 0.66 eV below r²SCAN's, and its conduction-band bottom 0.93 eV above r²SCAN's, whose gap is 2.34 eV with the supercell's settings. These values leave out spin–orbit coupling, which narrows the ground state's gap by 0.09 eV. Unless it is said below, a deep level stays put while those edges move, so its depth changes by that edge's shift.", "The level (−1/−4) takes more than one electron at once (negative U), and there the charge −2 lies 0.05 eV higher and −3 lies 0.15 eV higher.", "At a charge of −4, its 7 nearest O (at first 2.14 to 2.44 Å away) move by up to 0.2 Å outwards. At a charge of −1, with one unpaired electron and 86% of the atoms' spin on two O, one O atom nearby moves 1.1 Å, and then has 1 O at 1.35 Å. At a charge of 0, one O atom nearby moves 1.9 Å, into the empty site, and then has 2 O at 1.43 to 1.46 Å. At a charge of +1, with one unpaired electron and 79% of the atoms' spin on two O, one O atom nearby moves 2.3 Å, into the empty site, and then has 2 O at 1.33 to 1.42 Å. At a charge of +3, with one unpaired electron and 87% of the atoms' spin on three O, one O atom nearby moves 2.4 Å, into the empty site, and then has 2 O at 1.37 Å, and 5 atoms have between them formed 3 O–O bonds of 1.36 to 1.50 Å.", "These energies put the crystal 62 meV per atom above its competing phases of other formulas, so it is taken as level with them, which narrows the chemical potentials' range or fixes them.", "Where a closed shell's last filled and first empty orbitals lay close in energy and were at least partly localised, our DFT code relaxed it in r²SCAN both without spin and as a triplet. For the charge of +4, where they lay 0.08 eV apart, the triplet was then relaxed in VASP too, and there it lies 0.57 eV lower than the closed shell, and so takes its place. No state with opposed spins and no net moment was sought.", "At a charge of −2 the defect can capture a hole from the valence-band top, which frees 2.02 eV. The energy that the atoms then give to phonons is uncertain, since before they move the captured carrier may lie partly in a band, so it isn't given, and nor is what follows from it. Any error in HSE06's gap passes into these energies. This capture is at the level (−1/−2), 2.02 eV above the valence-band top and 1.90 eV below the conduction-band bottom. That isn't among the levels above, since the state at a charge of −2 misses being stable by 0.05 eV where it comes nearest. In that state, one O atom nearby moves 1.0 Å, and then has 1 O at 1.48 Å, while one other O atom moves 0.5 Å. The hole is taken from its band's edge, though by this method it first traps itself in this crystal, by 0.51 eV, which would lower the zero-phonon line by as much.", "At a charge of 0, −1 and −2 at least one starting structure didn't settle, or rearranged the whole cell, and is left out. At a charge of −2 or above, the vacancy's holes can bond the anions around it in many ways. So further starting structures brought those anions together, or moved one towards the empty site. The most promising new structures, if any, were also relaxed in r²SCAN, and count where it finds them clearly lower. A still lower one isn't ruled out. Much of the conduction-band bottom lies on Ce, whose 4f levels r²SCAN misplaces, so the defect's levels are less sure than usual.", "The closed shell at a charge of +2 came out unstable beside a stable open one, from whose structure it wasn't started. So a lower form or spin of it may have been missed, and its energy and levels aren't settled.", "These numbers aren't settled, and are only for information. The charges that came out stable are +4, +3, +1, 0, −1 and −4. With the Fermi level at the valence-band top, the formation energy came out at 3.73 eV at a charge of +2. Counted from the valence-band top, the runs put the level (+3/+1) at 0.99 eV.", "O₂ is taken as no richer than at 1000 K and 1 bar, and all else is at 0 K. With the Fermi level less than 0.64 eV below the conduction-band bottom its energy is below zero, so it would form until it had pushed the Fermi level back. No growth is in equilibrium with so unstable a crystal. Its own atoms' chemical potentials are on average 0.06 eV higher than those that are used, and one element's may be many times that, which would shift the formation energies, but not the levels.", "The size correction reaches 2.3 eV, so the energy at a charge of −3 and −4 is less sure. Its structure at a charge of +4 and +2 isn't described here, and may differ by bonds that are broken or made. Only the nearest neighbours are listed, so longer bonds may be left out. HSE06 often makes so wide a gap too narrow, by a few tenths of an eV or, in the widest, by over 2 eV, so levels may lie further from one edge or both than is given, and one just inside the true gap may be missed. The edges' error also passes into the formation energies of charged states, and of those with a shallow or localised carrier."]}, "run_times": {"this_property": ["Our DFT code, r²SCAN single point (24 atoms, 40 k-points): 22 s on 4 vCPUs (AMD EPYC 9R45).", "Our DFT code, HSE06 single point with band energies (24 atoms, 50 k-points, bands at 3 k-points): 9.1 min on 16 vCPUs (AMD EPYC).", "Our DFT code, r²SCAN single point with band energies (24 atoms, 64 k-points, bands at 4 k-points): 18 s on 16 vCPUs (AMD EPYC).", "Our DFT code, r²SCAN DFPT Γ-point phonons, permittivity and Born charges with their ground state (24 atoms, 50 k-points, 72-point k-mesh for the field's response in a reduced basis): 28 min on 16 vCPUs (AMD EPYC).", "pydefect, finite-size charge corrections, 87 runs: 2 to 4 s each on 4 vCPUs, summing to 3.2 min.", "Our DFT code, r²SCAN relaxation of a supercell's atoms, to compare its spins, 2 runs (95 atoms, 1 k-point, 6 steps): 5.2 min and 9.3 min (spin-polarised) on 4 vCPUs (Intel Xeon).", "Its runs, timed or not, include those on the perfect crystal, and any on an element, but not those behind its hull of competing phases."]}}